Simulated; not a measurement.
{"formula": "La4Pt3Si", "space_group": "Pmm2", "property": "plasma frequency and Fermi velocity", "method": {"name": "r²SCAN", "program": "The DFT code and BoltzTraP2 26.3.1", "known_error": "In our tests on 28 metals, its plasma frequencies missed the measured ones by 13% in the median and were mostly too high, most of all in the magnets Fe and FeSn, at 1.7 and 2.6 times the measured."}, "notes": ["BoltzTraP2 interpolated the bands from 448 irreducible k-points. The sums over the Fermi surface are at 300 K, without spin–orbit coupling. The plasma frequency is Drude's, unscreened. All electrons are taken to have one mean free path λ, which isn't calculated. Correlations that make electrons heavier are left out."], "values": {"plasma_frequency_eV": 3.44, "rms_fermi_velocity_1e5_m_per_s": 4.2, "resistivity_times_mean_free_path_1e-16_ohm_m2": 18.7, "lowest_plasma_frequency_eV": 1.81, "highest_plasma_frequency_eV": 4.33, "resistivity_times_mean_free_path_along_best_axis_1e-16_ohm_m2": 12.6, "resistivity_times_mean_free_path_along_worst_axis_1e-16_ohm_m2": 55.7}, "structure": {"cell": {"a": 4.147, "b": 4.379, "c": 11.318}, "sites": [["La", "1a", 0, 0, 0], ["La", "1b", 0, 0.5, 0.2766], ["La", "1c", 0.5, 0, 0.5001], ["La", "1d", 0.5, 0.5, 0.7701], ["Pt", "1a", 0, 0, 0.7298], ["Pt", "1b", 0, 0.5, 0.5477], ["Pt", "1c", 0.5, 0, 0.2135], ["Si", "1d", 0.5, 0.5, 0.0672]], "relaxed_in": "r²SCAN", "starting_structure": "a calculated one from the Alexandria database"}, "ground_state": {"method": "r²SCAN", "program": "dft", "energy_above_hull_meV_per_atom": 24, "magnetic_order": "none"}, "notes_on_the_results": {"notes": ["The plasma frequency is 4.33 eV along b, 3.67 along a and 1.81 along c, with a root mean square of 3.44. On their own k-mesh, these sums have 0.66 states per eV and atom at the Fermi level.", "The resistivity times λ is 12.6 × 10⁻¹⁶ Ω m² along b, 15.9 along a and 55.7 along c, with a harmonic mean of 18.7."]}, "run_times": {"this_property": ["r²SCAN single point with band energies (8 atoms, 240 k-points, bands at 72 k-points): 43 s on 4 vCPUs (AMD EPYC).", "r²SCAN single point with band energies, 4 runs (8 atoms, 240 k-points): from 22 s (bands at 180 k-points) to 37 s (bands at 320 k-points) on 16 vCPUs (AMD EPYC), summing to 2.1 min.", "BoltzTraP2, band interpolation and Boltzmann transport, 3 runs (8 atoms): from 3 s (7 bands, 72 irreducible k-points) to 4 s (8 bands, 448 irreducible k-points) on 4 vCPUs (AMD EPYC), summing to 11 s.", "Together these used 37 vCPU-minutes."]}}